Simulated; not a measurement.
{"formula": "TmPdSn", "space_group": "P-62m", "property": "phonon-limited electrical resistivity", "method": {"name": "Harmonic phonons and their coupling to the electrons by linear response in r²SCAN, without spin–orbit coupling, and then the Boltzmann equation, whose result our own script scales to the converged plasma energy", "program": "our DFT code", "known_error": "In our tests it gave 0.35 to 1.6 times the measured resistivities of 37 compounds, and typically 0.85 times, but no crystal in those tests has 4f moments."}, "notes": ["The mesh of phonons stands for a supercell 12 Å wide. The electrons' smearing of 0.4 eV, with which the phonons were calculated, can hide a weak charge-density wave. For the sums over the Fermi surface, the phonons and their coupling were interpolated onto a much denser mesh.", "The resistivity that is given without an axis is the inverse of the conductivity's mean over directions, the mean free path is a mean too, and the plasma energy a root mean square.", "The 4f moments of Tm, which would scatter the carriers too, are left out.", "In our tests on 20 superconductors, λ in r²SCAN was typically 1.5 times the value inferred from experiment.", "The remaining notes are on the crystal's structure and ground state.", "Tm is calculated as trivalent, with its 4f electrons held in the core, so their moment and levels are left out. Its PAW file is pslibrary's, regenerated with an added f projector that was set by agreement with VASP.", "The ground state's values with spin–orbit coupling are our DFT code's without it, plus the changes that VASP finds in r²SCAN, since our DFT code can't add it with our PAW files that hold 4f electrons in the core."], "caution": "Some of these results are doubtful; see the notes after them.", "structure": {"cell": {"a": 7.438, "c": 3.946}, "sites": [["Tm", "3f", 0.406, 0, 0], ["Pd", "1a", 0, 0, 0], ["Pd", "2d", "1/3", "2/3", 0.5], ["Sn", "3g", 0.7403, 0, 0.5]], "relaxed_in": "r²SCAN", "starting_structure": "a calculated one from the Materials Project"}, "values": {"resistivity_300K_microohm_cm": 38, "resistivity_by_axis_300K_microohm_cm": {"a": 53, "c": 24}, "resistivity_rise_300K_percent_per_K": 0.34, "resistivity_77K_microohm_cm": 7.8, "resistivity_of_8nm_wire_along_best_of_three_axes_300K_microohm_cm": 33, "current_weighted_mean_free_path_300K_nm": 7.3, "drude_lifetime_300K_fs": 12, "electronic_thermal_conductivity_by_wiedemann_franz_300K_W_per_m_K": 19, "plasma_energy_eV": 3.3, "plasma_energy_by_axis_eV": {"a": 2.5, "c": 4.5}, "root_mean_square_fermi_speed_1e6_m_per_s": 0.47, "states_of_both_spins_at_fermi_level_per_eV_per_atom": 0.4, "electron_phonon_coupling_lambda": 0.35, "transport_electron_phonon_coupling": 0.38, "phonon_energy_below_which_half_of_the_transport_coupling_lies_meV": 9.9, "phonon_energy_below_which_half_of_the_resistivity_at_77K_lies_meV": 9.5}, "ground_state": {"method": "r²SCAN", "program": "our DFT code", "energy_above_hull_meV_per_atom": 0, "magnetic_order_without_4f_moments": "none"}, "notes_on_the_results": {"notes": ["The values aren't for the structure given, but for the one to which it relaxes again in r²SCAN, where its volume is the same and its cell's proportions change by 2%.", "The density of states is averaged over much less than 0.1 eV, and a mean over that range differs from it.", "In μΩ cm, the resistivity is 1207 times the transport coupling, λ_tr, over the square of the plasma energy in eV, times 0.98 for how fully 300 K excites the phonons, and times 0.91 for the rest: the current favours the states that scatter least, and the bands change within kT of the Fermi level. The rise with temperature and the value at 77 K are by Ziman's formula, which at 77 K lay 10 to 80% above the full Boltzmann equation in our tests.", "The wire is a square one along c, the best of three directions at right angles, whose walls scatter every electron diffusely. Wires in other directions may differ: in our two tests on cubic metals, they gave up to 7% more in NiAl, and about twice as much in ReO₃.", "The mean free path isn't scaled to the converged plasma energy, and its convergence with the mesh for the Fermi surface wasn't checked. With an eighth of the points on the mesh for the Fermi surface, the resistivity comes out 1% lower, and the wire's differs by 1%. The full mesh's density of states is within 3% of the converged one. The phonons' own mesh wasn't refined. At q = (0, 0, 0.5) and q = (0.5, 0, 0.5) in the reciprocal axes of the cell that is given, where a distortion would double the primitive cell, the phonons are merely interpolated, so an instability there could be missed.", "The remaining notes are on the crystal's structure and ground state.", "Learned potentials relaxed some other structures of this formula and put them higher, and DFT didn't calculate them, so one may still be lower."]}, "run_times": {"this_property": ["Our DFT code, r²SCAN single point, 2 runs (9 atoms): 6 s (54 k-points) and 54 s (637 k-points) on 4 vCPUs.", "Our DFT code, r²SCAN relaxation (9 atoms, 250 k-points, 6 steps): 55 s on 4 vCPUs (Intel Xeon).", "Our DFT code, r²SCAN DFPT electron–phonon coupling with its ground state, Boltzmann resistivity and Eliashberg equations (9 atoms, 324 k-points, 12-point q-mesh, 6,144-point fine k- and q-mesh): 14 min on 60 vCPUs (Intel Xeon).", "Together these used 14 vCPU-hours."]}}